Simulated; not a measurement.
{"formula": "Cu2AuF8", "space_group": "C2/m", "property": "a calculation that gave no result", "of": {"calculation": "the spins' linear response", "settings": {"transition": "Curie", "functional": "r2SCAN"}}, "method": {"name": "the spins' linear response, for the crystal as relaxed in r²SCAN+U+rVV10 (U = 3 eV on Cu)", "program": "dft"}, "notes": ["The remaining notes are on the crystal's structure and ground state.", "r²SCAN+U+rVV10 can choose the wrong magnetic order, or give one to a crystal that really has none."], "caution": "The crystal's structure or ground state is in some doubt; see the notes after the results.", "structure": {"cell": {"a": 8.894, "b": 4.951, "c": 8.787, "beta": 132.8}, "sites": [["Cu", "4i", 0.0826, 0, 0.4045], ["Au", "2a", 0, 0, 0], ["F", "4i", 0.167, 0, 0.6753], ["F", "4i", 0.3302, 0, 0.49], ["F", "8j", -0.0255, 0.2462, 0.1497]], "relaxed_in": "r²SCAN+U+rVV10 (U = 3 eV on Cu)", "starting_structure": "a calculated one from the Alexandria database"}, "ground_state": {"method": "r²SCAN+U+rVV10", "program": "dft", "energy_above_hull_meV_per_atom": 159, "magnetic_order": "ferromagnetic", "kind_of_order_is_decided_in_this_method": false}, "notes_on_the_results": {"notes": ["The calculation in r²SCAN gave no ordering temperature. The response leaves out the U with which the crystal was relaxed. The response couldn't be completed, as happens where a moment dies on the finer mesh or the state is unstable, so there are no values.", "The remaining notes are on the crystal's structure and ground state.", "The crystal's relaxation moved far from the starting structure.", "The magnetic order is undecided, since the lowest states are too close to rank with confidence.", "The crystal comes out as a metal with its U, which suits insulators: a U favours moments, and an order of charges or orbitals that would open a gap can be missed."]}, "run_times": {"this_calculation": ["r²SCAN single point (11 atoms, 108 k-points, spin-polarised, light settings): 22 s on 4 vCPUs (AMD EPYC).", "r²SCAN single point with exchange couplings, stopped by an error (11 atoms, 700 k-points, spin-polarised): 5.0 min on 16 vCPUs (AMD EPYC).", "Together these used 82 vCPU-minutes."]}}